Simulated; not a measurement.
{"material": "amorphous Si₁O₀.₄₄N₁.₀₄ on Si", "family": "amorphous insulators on silicon, germanium and other cubic channels", "design": {"channel": "Si", "host": "Si", "guest": null, "share": 0.4, "nitrogen": 0.7}, "what": "one periodic stack of amorphous Si₁O₀.₄₄N₁.₀₄ and Si(001), with two interfaces", "formula": "N70O29Si147", "method": "A stack is periodic, with two abrupt interfaces on Si(001), and has no native oxide, interlayer, hydrogen or fixed charge. The insulator has just enough extra anions to take the electrons of the faces' cut bonds. The insulator was melted and quenched between the faces by the learned potential PET-MAD, with every mass set to 25 u, under restraints that keep the channel whole, its back bonds free of anions, the anions apart and the film unpolarised. Then r²SCAN relaxed it for up to about eight steps at one k-point, with the channel's inner planes held, and lined up the two sides by the potentials at their atoms. The insulator's edges are medians over 5 cells of the glass alone, which PET-MAD quenched and r²SCAN relaxed. They are from PBE0 with 1/ε∞ of exact exchange, in one snapshot of PET-MAD's zero-point and 300 K vibrations. The channel's edges are HSE06's at r²SCAN's lattice, with the valence edge raised as spin–orbit coupling raises r²SCAN's. The code is our DFT code, but for the channel's lattice and spin–orbit shift and the glass's ε∞, which are VASP's.", "check_against_measurements": {"summary": "This method failed its check, against internal photoemission from one group on 12 channels and photoemission from seven groups on silicon. Between channels, a change in the insulator's conduction edge over the channel's valence edge was 0.68 eV off (root mean square), where 0.5 was allowed and predicting no change gives 0.70. A change of insulator was 0.69 eV off for electrons, against 0.64, and 0.87 for holes, against 0.92. Without silica, both were about twice as far off as predicting no change. Against internal photoemission, the conduction edges of insulators other than silica lay 0.5 eV too low on silicon, on average, and 0.5 eV too high on germanium. Barriers for holes were 0.7 eV too high on average, and Al₂O₃'s and HfO₂'s on silicon 0.9 to 2.3 eV too high. Nine of the alloy channels weren't compared, SiGe among them. The channel's gap, which the barrier for electrons subtracts, is unchecked, as are the density, the permittivity and the bonds.", "properties": {}}, "caveats": ["The potential feels no long-range field, and it sets where the ions near the interface end up, and so the interface's dipole. Melting eight pairs again in r²SCAN moved their mean barriers by up to 0.7 eV, and the standard errors leave that out.", "A stack has a gap if r²SCAN gives it over 0.3 eV at its one k-point. The others are averaged in, and the mean is unsound if they are the majority.", "By our own rule, a cell is partly crystallised if its cations' strongest Bragg peak is over half a perfect crystal's. Glassy ones have 0.15 to 0.4 of it, and some lie between.", "The hybrid's gaps of these glasses can miss those of real films by about 2 eV either way. Silica's is 9.9 eV against a measured 8.9 (Afanas'ev and Stesmans, 2000)."], "against_photoemission": "This very pair wasn't compared. In the check's Si₀.₅₇Hf₀.₄₃O₁.₂₆N₀.₄₉ on Si, the insulator's conduction edge over the channel's valence edge is 0.38 eV above one group's measured value, and the barrier for holes is 0.60 eV above one group's measured value. Nitrogen moves the valence edge, and this design may miss by another amount.", "this_stack": {"electron_barrier_ev": null, "hole_barrier_ev": null, "r2scan_gap_at_one_k_point_ev": 0.122}, "mean_of_all_stacks": {"electron_barrier_ev": null, "hole_barrier_ev": null, "percent_with_a_gap": 20.0}, "partly_crystallised": false, "strongest_bragg_peak_of_the_cations": 0.199, "mean_atom_of_the_channel_faces": {"bonds_to_insulator_anions": 2.062, "bonds_to_insulator_cations": 0.375, "bonds_along_the_face": 0.0, "share_with_under_four_bonds": 0.0}, "largest_force_left_ev_angstrom": 0.739, "quench_ps": 13.8, "structure_from_learned_potential": {"lattice_angstrom": [[10.88, 0.0, 0.0], [0.0, 10.88, 0.0], [0.0, 0.0, 32.155]], "sites_fractional": [["Si", 0.0279, 0.0599, 0.4298], ["Si", 0.2496, 0.2541, 0.423], ["Si", 0.0218, 0.5106, 0.4267], ["Si", 0.2205, 0.7398, 0.4165], ["Si", 0.5152, 0.0419, 0.4193], ["Si", 0.7344, 0.233, 0.423], ["Si", 0.4505, 0.469, 0.4241], ["Si", 0.7677, 0.7386, 0.4264], ["Si", 0.1245, 0.3745, 0.3812], ["Si", 0.3755, 0.1396, 0.3754], ["Si", 0.1159, 0.8958, 0.3829], ["Si", 0.3677, 0.6242, 0.38], ["Si", 0.6139, 0.3741, 0.3832], ["Si", 0.8768, 0.1311, 0.38], ["Si", 0.6331, 0.8782, 0.3858], ["Si", 0.8776, 0.6137, 0.3803], ["Si", 0.9999, 0.2535, 0.3382], ["Si", 0.2499, 0.0028, 0.3384], ["Si", 0.9983, 0.7538, 0.3402], ["Si", 0.2479, 0.4986, 0.3378], ["Si", 0.5041, 0.2568, 0.3355], ["Si", 0.752, 0.9992, 0.3394], ["Si", 0.5042, 0.7524, 0.3412], ["Si", 0.7442, 0.4961, 0.3397], ["Si", 0.125, 0.125, 0.2961], ["Si", 0.375, 0.375, 0.2961], ["Si", 0.125, 0.625, 0.2961], ["Si", 0.375, 0.875, 0.2961], ["Si", 0.625, 0.125, 0.2961], ["Si", 0.875, 0.375, 0.2961], ["Si", 0.625, 0.625, 0.2961], ["Si", 0.875, 0.875, 0.2961], ["Si", 0.0, 0.0, 0.2538], ["Si", 0.25, 0.25, 0.2538], ["Si", 0.0, 0.5, 0.2538], ["Si", 0.25, 0.75, 0.2538], ["Si", 0.5, 0.0, 0.2538], ["Si", 0.75, 0.25, 0.2538], ["Si", 0.5, 0.5, 0.2538], ["Si", 0.75, 0.75, 0.2538], ["Si", 0.125, 0.375, 0.2115], ["Si", 0.375, 0.125, 0.2115], ["Si", 0.125, 0.875, 0.2115], ["Si", 0.375, 0.625, 0.2115], ["Si", 0.625, 0.375, 0.2115], ["Si", 0.875, 0.125, 0.2115], ["Si", 0.625, 0.875, 0.2115], ["Si", 0.875, 0.625, 0.2115], ["Si", 0.0, 0.25, 0.1692], ["Si", 0.25, 0.0, 0.1692], ["Si", 0.0, 0.75, 0.1692], ["Si", 0.25, 0.5, 0.1692], ["Si", 0.5, 0.25, 0.1692], ["Si", 0.75, 0.0, 0.1692], ["Si", 0.5, 0.75, 0.1692], ["Si", 0.75, 0.5, 0.1692], ["Si", 0.125, 0.125, 0.1269], ["Si", 0.375, 0.375, 0.1269], ["Si", 0.125, 0.625, 0.1269], ["Si", 0.375, 0.875, 0.1269], ["Si", 0.625, 0.125, 0.1269], ["Si", 0.875, 0.375, 0.1269], ["Si", 0.625, 0.625, 0.1269], ["Si", 0.875, 0.875, 0.1269], ["Si", 0.0095, 0.9944, 0.0825], ["Si", 0.2499, 0.2472, 0.082], ["Si", 0.9977, 0.5014, 0.0829], ["Si", 0.2582, 0.7402, 0.0838], ["Si", 0.4951, 0.0012, 0.0864], ["Si", 0.7507, 0.2484, 0.0855], ["Si", 0.499, 0.5016, 0.0827], ["Si", 0.7556, 0.7459, 0.0842], ["Si", 0.1165, 0.3686, 0.0406], ["Si", 0.3748, 0.115, 0.0397], ["Si", 0.1528, 0.8746, 0.0408], ["Si", 0.3689, 0.6111, 0.0355], ["Si", 0.6304, 0.3781, 0.0433], ["Si", 0.8713, 0.1163, 0.044], ["Si", 0.6202, 0.8722, 0.0482], ["Si", 0.875, 0.6254, 0.0374], ["Si", 0.9772, 0.2504, 0.9993], ["Si", 0.3117, 0.9566, 0.989], ["Si", 0.0288, 0.7446, 0.0013], ["Si", 0.2052, 0.5064, 0.9913], ["Si", 0.5159, 0.2366, 0.004], ["Si", 0.7112, 0.0238, 0.005], ["Si", 0.5007, 0.7565, 0.0018], ["Si", 0.7756, 0.4649, 0.9947], ["O", 0.2845, 0.1758, 0.5158], ["N", 0.6498, 0.5277, 0.6681], ["N", 0.5511, 0.9885, 0.6251], ["O", 0.2157, 0.9742, 0.9504], ["Si", 0.2905, 0.0426, 0.8184], ["Si", 0.7018, 0.6584, 0.6451], ["N", 0.2616, 0.5824, 0.6075], ["N", 0.1202, 0.6306, 0.9769], ["N", 0.639, 0.1184, 0.4444], ["N", 0.0982, 0.1277, 0.7313], ["N", 0.508, 0.5013, 0.4736], ["O", 0.2935, 0.7958, 0.4563], ["Si", 0.9151, 0.5445, 0.6117], ["Si", 0.3198, 0.5991, 0.7934], ["O", 0.4212, 0.288, 0.9683], ["Si", 0.2528, 0.8082, 0.8581], ["Si", 0.5093, 0.8761, 0.6574], ["N", 0.9977, 0.8092, 0.9528], ["O", 0.8889, 0.8712, 0.5398], ["N", 0.6537, 0.8377, 0.5588], ["N", 0.7104, 0.6315, 0.519], ["Si", 0.8461, 0.2645, 0.6507], ["Si", 0.6739, 0.1125, 0.9328], ["N", 0.9787, 0.079, 0.8085], ["Si", 0.6802, 0.9018, 0.604], ["Si", 0.1363, 0.1512, 0.5071], ["N", 0.9989, 0.517, 0.4814], ["N", 0.8869, 0.3646, 0.9771], ["N", 0.3922, 0.4219, 0.5475], ["Si", 0.2472, 0.7641, 0.504], ["N", 0.8329, 0.7666, 0.7648], ["N", 0.0233, 0.0196, 0.8938], ["O", 0.4999, 0.7476, 0.4999], ["N", 0.6567, 0.3987, 0.5621], ["O", 0.9493, 0.1644, 0.664], ["Si", 0.0077, 0.9273, 0.5155], ["Si", 0.3339, 0.4932, 0.6446], ["N", 0.0534, 0.3222, 0.781], ["N", 0.6023, 0.7118, 0.9618], ["O", 0.9985, 0.5326, 0.8215], ["O", 0.6142, 0.4771, 0.8128], ["O", 0.5926, 0.7646, 0.6375], ["Si", 0.5575, 0.8727, 0.5196], ["Si", 0.5971, 0.5738, 0.934], ["Si", 0.8386, 0.3525, 0.9225], ["N", 0.449, 0.0419, 0.8248], ["O", 0.8221, 0.4272, 0.8763], ["Si", 0.5043, 0.9909, 0.8737], ["Si", 0.5883, 0.6303, 0.4855], ["O", 0.4007, 0.0508, 0.4546], ["O", 0.2782, 0.6737, 0.8352], ["Si", 0.1086, 0.4175, 0.9051], ["O", 0.3883, 0.335, 0.8886], ["Si", 0.9077, 0.8142, 0.6507], ["N", 0.8042, 0.6454, 0.8445], ["N", 0.9071, 0.4794, 0.5609], ["O", 0.3349, 0.0455, 0.5858], ["N", 0.8651, 0.7515, 0.4688], ["N", 0.5409, 0.415, 0.7368], ["Si", 0.3634, 0.2691, 0.654], ["Si", 0.0443, 0.0652, 0.6856], ["N", 0.2277, 0.4343, 0.9417], ["N", 0.8142, 0.9057, 0.6242], ["Si", 0.0363, 0.1771, 0.7769], ["N", 0.6877, 0.9018, 0.4868], ["Si", 0.3394, 0.7238, 0.7024], ["N", 0.186, 0.8524, 0.6082], ["O", 0.9539, 0.8433, 0.8379], ["N", 0.4153, 0.3025, 0.8058], ["Si", 0.1632, 0.6969, 0.6248], ["Si", 0.693, 0.2436, 0.5688], ["N", 0.6345, 0.1536, 0.9847], ["Si", 0.6092, 0.2752, 0.7247], ["N", 0.154, 0.7882, 0.8982], ["N", 0.8072, 0.7206, 0.6792], ["O", 0.8146, 0.5261, 0.7296], ["O", 0.3181, 0.0904, 0.7678], ["N", 0.3716, 0.2163, 0.7028], ["N", 0.2051, 0.0397, 0.6731], ["N", 0.7183, 0.9632, 0.9551], ["N", 0.8048, 0.1933, 0.917], ["N", 0.4454, 0.8814, 0.9728], ["N", 0.1889, 0.9301, 0.83], ["N", 0.0134, 0.9114, 0.6742], ["Si", 0.0082, 0.6837, 0.4752], ["N", 0.3388, 0.3672, 0.4486], ["Si", 0.0937, 0.9153, 0.927], ["Si", 0.3789, 0.3899, 0.9352], ["Si", 0.1678, 0.8931, 0.6607], ["O", 0.4641, 0.5082, 0.9451], ["O", 0.3102, 0.8704, 0.5339], ["Si", 0.3137, 0.2999, 0.8473], ["N", 0.5903, 0.1631, 0.7572], ["N", 0.5678, 0.7267, 0.8164], ["N", 0.1156, 0.0211, 0.5395], ["N", 0.0174, 0.2612, 0.5175], ["N", 0.3648, 0.7118, 0.7576], ["Si", 0.6619, 0.055, 0.4933], ["Si", 0.4682, 0.1564, 0.7869], ["N", 0.6078, 0.6679, 0.7325], ["N", 0.8338, 0.285, 0.4583], ["N", 0.6117, 0.8704, 0.8878], ["N", 0.0049, 0.6735, 0.6255], ["Si", 0.2658, 0.5242, 0.5552], ["N", 0.0241, 0.5559, 0.901], ["Si", 0.9666, 0.1528, 0.9191], ["N", 0.7338, 0.2956, 0.6918], ["Si", 0.7757, 0.7964, 0.5166], ["O", 0.7522, 0.1535, 0.5258], ["O", 0.2023, 0.5212, 0.7784], ["Si", 0.9106, 0.5387, 0.8625], ["N", 0.0876, 0.797, 0.5013], ["O", 0.1909, 0.402, 0.8523], ["Si", 0.7515, 0.5289, 0.5567], ["N", 0.5502, 0.1069, 0.9024], ["O", 0.1448, 0.4347, 0.5512], ["Si", 0.5163, 0.7266, 0.7682], ["Si", 0.8642, 0.7561, 0.8129], ["Si", 0.6057, 0.8626, 0.9412], ["O", 0.4938, 0.2537, 0.4975], ["N", 0.2052, 0.7436, 0.6766], ["Si", 0.5037, 0.368, 0.5813], ["Si", 0.2567, 0.124, 0.7171], ["Si", 0.0751, 0.6843, 0.9278], ["O", 0.2458, 0.3727, 0.6554], ["N", 0.0056, 0.3046, 0.9055], ["Si", 0.5391, 0.5429, 0.7044], ["N", 0.7719, 0.6124, 0.602], ["O", 0.2448, 0.1679, 0.8434], ["O", 0.6418, 0.6628, 0.4391], ["N", 0.4524, 0.3942, 0.6306], ["N", 0.7159, 0.4761, 0.945], ["Si", 0.895, 0.1935, 0.493], ["N", 0.2661, 0.6233, 0.518], ["N", 0.0174, 0.1341, 0.9687], ["Si", 0.1031, 0.4395, 0.8049], ["N", 0.4185, 0.8577, 0.6953], ["N", 0.5439, 0.21, 0.5813], ["N", 0.5228, 0.0276, 0.5206], ["Si", 0.6528, 0.5995, 0.8384], ["N", 0.5712, 0.617, 0.8831], ["Si", 0.4167, 0.1241, 0.4991], ["Si", 0.4856, 0.4361, 0.7886], ["Si", 0.016, 0.4247, 0.5261], ["Si", 0.7763, 0.6752, 0.7293], ["Si", 0.7772, 0.4503, 0.6875], ["Si", 0.4229, 0.3874, 0.4961], ["Si", 0.5193, 0.7611, 0.8673], ["Si", 0.4502, 0.1124, 0.6093], ["N", 0.8858, 0.4226, 0.6491], ["O", 0.7915, 0.2181, 0.6058], ["N", 0.1471, 0.1545, 0.4504], ["N", 0.397, 0.5835, 0.6847], ["N", 0.3953, 0.8549, 0.8722], ["N", 0.0946, 0.6543, 0.4303], ["Si", 0.0305, 0.9771, 0.841], ["N", 0.9521, 0.0424, 0.4792], ["Si", 0.2334, 0.9485, 0.5688]]}, "structure_after_r2scan": {"lattice_angstrom": [[10.88, 0.0, 0.0], [0.0, 10.88, 0.0], [0.0, 0.0, 32.155]], "sites_fractional": [["Si", 0.0279, 0.0562, 0.432], ["Si", 0.25, 0.2511, 0.4245], ["Si", 0.0249, 0.507, 0.4293], ["Si", 0.2214, 0.7369, 0.4187], ["Si", 0.5141, 0.0386, 0.4216], ["Si", 0.735, 0.2288, 0.4259], ["Si", 0.4523, 0.4655, 0.4262], ["Si", 0.7684, 0.7338, 0.4284], ["Si", 0.1237, 0.3725, 0.3818], ["Si", 0.3752, 0.137, 0.3763], ["Si", 0.1165, 0.8931, 0.3837], ["Si", 0.3696, 0.6221, 0.3814], ["Si", 0.6157, 0.3718, 0.3849], ["Si", 0.8772, 0.1281, 0.3814], ["Si", 0.634, 0.8755, 0.3871], ["Si", 0.8796, 0.6109, 0.3812], ["Si", 0.9987, 0.251, 0.3388], ["Si", 0.2491, 0.0016, 0.339], ["Si", 0.9981, 0.7525, 0.3408], ["Si", 0.2481, 0.4983, 0.3388], ["Si", 0.5041, 0.2558, 0.3369], ["Si", 0.7512, 0.9979, 0.3404], ["Si", 0.505, 0.7512, 0.3419], ["Si", 0.7449, 0.4955, 0.3405], ["Si", 0.125, 0.125, 0.2961], ["Si", 0.375, 0.375, 0.2961], ["Si", 0.125, 0.625, 0.2961], ["Si", 0.375, 0.875, 0.2961], ["Si", 0.625, 0.125, 0.2961], ["Si", 0.875, 0.375, 0.2961], ["Si", 0.625, 0.625, 0.2961], ["Si", 0.875, 0.875, 0.2961], ["Si", 0.0, 0.0, 0.2538], ["Si", 0.25, 0.25, 0.2538], ["Si", 0.0, 0.5, 0.2538], ["Si", 0.25, 0.75, 0.2538], ["Si", 0.5, 0.0, 0.2538], ["Si", 0.75, 0.25, 0.2538], ["Si", 0.5, 0.5, 0.2538], ["Si", 0.75, 0.75, 0.2538], ["Si", 0.125, 0.375, 0.2115], ["Si", 0.375, 0.125, 0.2115], ["Si", 0.125, 0.875, 0.2115], ["Si", 0.375, 0.625, 0.2115], ["Si", 0.625, 0.375, 0.2115], ["Si", 0.875, 0.125, 0.2115], ["Si", 0.625, 0.875, 0.2115], ["Si", 0.875, 0.625, 0.2115], ["Si", 0.0, 0.25, 0.1692], ["Si", 0.25, 0.0, 0.1692], ["Si", 0.0, 0.75, 0.1692], ["Si", 0.25, 0.5, 0.1692], ["Si", 0.5, 0.25, 0.1692], ["Si", 0.75, 0.0, 0.1692], ["Si", 0.5, 0.75, 0.1692], ["Si", 0.75, 0.5, 0.1692], ["Si", 0.125, 0.125, 0.1269], ["Si", 0.375, 0.375, 0.1269], ["Si", 0.125, 0.625, 0.1269], ["Si", 0.375, 0.875, 0.1269], ["Si", 0.625, 0.125, 0.1269], ["Si", 0.875, 0.375, 0.1269], ["Si", 0.625, 0.625, 0.1269], ["Si", 0.875, 0.875, 0.1269], ["Si", 0.005, 0.9986, 0.0826], ["Si", 0.2455, 0.251, 0.0829], ["Si", 0.9924, 0.5041, 0.0834], ["Si", 0.2583, 0.7399, 0.0847], ["Si", 0.4903, 0.0055, 0.0865], ["Si", 0.7619, 0.2436, 0.0816], ["Si", 0.4992, 0.5021, 0.0839], ["Si", 0.7479, 0.753, 0.0854], ["Si", 0.1153, 0.3767, 0.0407], ["Si", 0.3642, 0.1205, 0.0408], ["Si", 0.1407, 0.8725, 0.0451], ["Si", 0.3744, 0.6155, 0.036], ["Si", 0.6297, 0.3778, 0.0452], ["Si", 0.8815, 0.1025, 0.032], ["Si", 0.6098, 0.8721, 0.0478], ["Si", 0.8654, 0.6325, 0.0399], ["Si", 0.9995, 0.2989, 0.9843], ["Si", 0.2806, 0.9621, 0.9965], ["Si", 0.019, 0.7436, 0.0053], ["Si", 0.2107, 0.5182, 0.996], ["Si", 0.5103, 0.241, 0.0075], ["Si", 0.7007, 0.0196, 0.0062], ["Si", 0.4857, 0.7719, 0.0001], ["Si", 0.7612, 0.4823, 0.9984], ["O", 0.2825, 0.1711, 0.5178], ["N", 0.6501, 0.5145, 0.6713], ["N", 0.5437, 0.9772, 0.6322], ["O", 0.1802, 0.9897, 0.9588], ["Si", 0.2827, 0.044, 0.8239], ["Si", 0.7004, 0.6472, 0.649], ["N", 0.2639, 0.5787, 0.6097], ["N", 0.1143, 0.6334, 0.9815], ["N", 0.6376, 0.1148, 0.4466], ["N", 0.0851, 0.1147, 0.7357], ["N", 0.5085, 0.4975, 0.4759], ["O", 0.2918, 0.7939, 0.4588], ["Si", 0.9148, 0.5372, 0.6148], ["Si", 0.3206, 0.5971, 0.7995], ["O", 0.4302, 0.3055, 0.9702], ["Si", 0.2503, 0.8119, 0.8642], ["Si", 0.5212, 0.8662, 0.6672], ["N", 0.984, 0.8033, 0.9561], ["O", 0.8888, 0.8655, 0.5426], ["N", 0.6484, 0.8333, 0.5623], ["N", 0.7109, 0.6275, 0.522], ["Si", 0.8461, 0.2568, 0.6541], ["Si", 0.6598, 0.1192, 0.9355], ["N", 0.9694, 0.0839, 0.8157], ["Si", 0.6753, 0.8961, 0.6073], ["Si", 0.1344, 0.1474, 0.5091], ["N", 0.0002, 0.5126, 0.4839], ["N", 0.875, 0.3931, 0.9759], ["N", 0.3915, 0.4161, 0.5502], ["Si", 0.2479, 0.7595, 0.5066], ["N", 0.8356, 0.7573, 0.7681], ["N", 0.0018, 0.022, 0.9018], ["O", 0.5014, 0.7444, 0.5014], ["N", 0.6553, 0.3918, 0.5652], ["O", 0.9465, 0.1534, 0.667], ["Si", 0.0071, 0.9225, 0.518], ["Si", 0.3334, 0.488, 0.6472], ["N", 0.0762, 0.31, 0.7851], ["N", 0.5914, 0.7284, 0.9594], ["O", 0.9846, 0.5127, 0.8248], ["O", 0.6129, 0.4763, 0.816], ["O", 0.5877, 0.7515, 0.6431], ["Si", 0.5577, 0.8694, 0.5218], ["Si", 0.5811, 0.5895, 0.9327], ["Si", 0.7927, 0.3698, 0.9295], ["N", 0.4416, 0.0417, 0.8269], ["O", 0.8321, 0.419, 0.8831], ["Si", 0.4995, 0.997, 0.8753], ["Si", 0.5893, 0.6261, 0.4879], ["O", 0.3996, 0.0508, 0.4565], ["O", 0.2821, 0.6778, 0.8413], ["Si", 0.112, 0.4166, 0.9114], ["O", 0.3876, 0.3467, 0.8915], ["Si", 0.905, 0.803, 0.6533], ["N", 0.8004, 0.6425, 0.8476], ["N", 0.9064, 0.4745, 0.5637], ["O", 0.3321, 0.0419, 0.5895], ["N", 0.8658, 0.7459, 0.4709], ["N", 0.5393, 0.4073, 0.7412], ["Si", 0.3573, 0.2645, 0.6585], ["Si", 0.0373, 0.0528, 0.6895], ["N", 0.229, 0.4461, 0.9462], ["N", 0.8075, 0.8957, 0.6288], ["Si", 0.0313, 0.171, 0.7814], ["N", 0.6898, 0.8986, 0.4901], ["Si", 0.3376, 0.7103, 0.7076], ["N", 0.182, 0.8487, 0.6098], ["O", 0.9463, 0.8452, 0.843], ["N", 0.4115, 0.3008, 0.81], ["Si", 0.1647, 0.6928, 0.6265], ["Si", 0.6914, 0.2374, 0.5725], ["N", 0.6235, 0.1499, 0.9878], ["Si", 0.6156, 0.2714, 0.7306], ["N", 0.1494, 0.7917, 0.904], ["N", 0.8074, 0.7082, 0.6825], ["O", 0.8168, 0.5163, 0.7333], ["O", 0.3041, 0.0917, 0.7725], ["N", 0.3556, 0.215, 0.7075], ["N", 0.2004, 0.0315, 0.6782], ["N", 0.7183, 0.9721, 0.9542], ["N", 0.7894, 0.2083, 0.9213], ["N", 0.4021, 0.8837, 0.9793], ["N", 0.1798, 0.9343, 0.8375], ["N", 0.011, 0.9003, 0.6765], ["Si", 0.0096, 0.6794, 0.478], ["N", 0.3413, 0.3627, 0.45], ["Si", 0.0777, 0.9132, 0.9322], ["Si", 0.3774, 0.4031, 0.9379], ["Si", 0.165, 0.8887, 0.6621], ["O", 0.4494, 0.5308, 0.9447], ["O", 0.3104, 0.8659, 0.5368], ["Si", 0.3121, 0.2989, 0.852], ["N", 0.5816, 0.1552, 0.7599], ["N", 0.5593, 0.7344, 0.813], ["N", 0.1148, 0.017, 0.5416], ["N", 0.0162, 0.2566, 0.5206], ["N", 0.3563, 0.6994, 0.7612], ["Si", 0.6607, 0.0513, 0.4957], ["Si", 0.4569, 0.1548, 0.7888], ["N", 0.6102, 0.6544, 0.7362], ["N", 0.831, 0.2802, 0.4621], ["N", 0.6167, 0.8796, 0.8829], ["N", 0.0057, 0.6665, 0.6288], ["Si", 0.266, 0.5194, 0.5575], ["N", 0.0245, 0.5535, 0.9041], ["Si", 0.9426, 0.1512, 0.9286], ["N", 0.7372, 0.2871, 0.6966], ["Si", 0.7768, 0.7909, 0.5186], ["O", 0.7505, 0.1483, 0.529], ["O", 0.1971, 0.523, 0.7877], ["Si", 0.9073, 0.5369, 0.8668], ["N", 0.0879, 0.792, 0.5045], ["O", 0.1794, 0.394, 0.8597], ["Si", 0.7507, 0.5233, 0.5596], ["N", 0.5391, 0.1119, 0.9048], ["O", 0.144, 0.4314, 0.5538], ["Si", 0.509, 0.7444, 0.7616], ["Si", 0.8628, 0.7547, 0.8166], ["Si", 0.632, 0.8614, 0.9347], ["O", 0.4933, 0.2502, 0.5004], ["N", 0.2174, 0.7453, 0.6774], ["Si", 0.5021, 0.3601, 0.5842], ["Si", 0.2438, 0.1219, 0.7215], ["Si", 0.0711, 0.6828, 0.9322], ["O", 0.2418, 0.371, 0.6583], ["N", 0.0394, 0.287, 0.9296], ["Si", 0.5407, 0.5334, 0.7081], ["N", 0.7708, 0.6045, 0.6054], ["O", 0.2447, 0.1667, 0.8514], ["O", 0.6441, 0.6576, 0.4416], ["N", 0.4491, 0.3864, 0.6333], ["N", 0.6917, 0.486, 0.9474], ["Si", 0.8934, 0.1889, 0.4963], ["N", 0.2679, 0.6183, 0.5201], ["N", 0.9569, 0.1457, 0.985], ["Si", 0.1007, 0.4323, 0.8104], ["N", 0.4451, 0.8369, 0.7105], ["N", 0.5434, 0.2014, 0.586], ["N", 0.5214, 0.0239, 0.5224], ["Si", 0.6455, 0.6083, 0.8363], ["N", 0.5654, 0.6284, 0.8815], ["Si", 0.4158, 0.1212, 0.5016], ["Si", 0.482, 0.4353, 0.7926], ["Si", 0.0152, 0.4201, 0.5288], ["Si", 0.7755, 0.6649, 0.733], ["Si", 0.7793, 0.4424, 0.6909], ["Si", 0.4231, 0.3841, 0.4985], ["Si", 0.5161, 0.771, 0.8639], ["Si", 0.4472, 0.1058, 0.6145], ["N", 0.8865, 0.4139, 0.6522], ["O", 0.7896, 0.2104, 0.6094], ["N", 0.1456, 0.1534, 0.4518], ["N", 0.3979, 0.5747, 0.6879], ["N", 0.3942, 0.8611, 0.8765], ["N", 0.0974, 0.6495, 0.4329], ["Si", 0.02, 0.9808, 0.8478], ["N", 0.9525, 0.0392, 0.4815], ["Si", 0.2319, 0.945, 0.571]]}, "definitions": "The barrier for holes is the channel's valence edge less the insulator's, and that for electrons is the insulator's conduction edge less the channel's. By our own rule, the glass's valence edge passes over one filled level for every 20 anions, which in oxides usually puts it 0.2 to 0.7 eV under the highest, and with nitrogen can put it further. Its conduction edge passes over up to as many empty levels that are spread over fewer than ten atoms.", "notes_on_the_results": {"why_null": "Most of this design's stacks have no gap, so charge can cross their interfaces and pin the line-up. The mean barriers are left null, as are those of each stack with no gap."}, "run_times": ["r²SCAN and HSE06 on the channel's crystal in our DFT code (8 atoms): 26 s on 16 vCPUs (Intel Xeon).", "melt, quench and vibrations of the glass with PET-MAD, 6 runs (129 atoms): 2,822 to 3,154 s each on 4 vCPUs (AMD EPYC).", "r²SCAN relaxation of the glass in our DFT code, 5 runs (129 atoms): 83 to 142 s each on 16 vCPUs (AMD EPYC, Intel Xeon).", "levels of the glass in our DFT code, once with HSE06 and twice with dielectric-dependent PBE0, 5 runs (129 atoms): 141 to 441 s each on 16 vCPUs (AMD EPYC, Intel Xeon).", "r²SCAN relaxation of the glass in our DFT code, with no result: 363 s on 16 vCPUs (Intel Xeon).", "melt and quench of the insulator on the channel with PET-MAD, 10 runs (246 atoms): 837 to 1,538 s each on 16 vCPUs (AMD EPYC, Intel Xeon).", "r²SCAN relaxation of the stack in our DFT code, 10 runs (246 atoms): 117 to 325 s each on 16 vCPUs (AMD EPYC, Intel Xeon)."]}